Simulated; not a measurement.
{"formula": "YB5O9", "space_group": "P2_1/c", "property": "Bader charges", "method": {"name": "r²SCAN, with Bader's analysis of the density", "program": "our DFT code", "known_error": "In our tests on over 100 crystals, our DFT code's and VASP's mean charges of an element differed by 0.01 e in the median, and by about 0.3 e at most, in perchlorates, where our DFT code's match a calculation with all the electrons."}, "notes": ["Sites are numbered by element in the order of the structure's list, and are given only where an element's atoms differ by 0.05 e or more.", "A Bader charge is not an oxidation state: in a salt it's usually smaller, and in an alloy it also counts how the atoms share the space.", "Our own script averages the atoms' charges, and gives any maximum of the density on a bond between two like atoms of a non-metal or metalloid to those atoms.", "The remaining notes are on the crystal's structure and ground state.", "The gap in r²SCAN is typically 20 to 30% too narrow, by our tests."], "structure": {"cell": {"a": 6.317, "b": 11.37, "c": 8.007, "beta": 105.42}, "sites": [["Y", "4e", 0.2533, 0.1798, 0.1395], ["B", "4e", 0.0004, 0.5959, 0.7212], ["B", "4e", 0.2128, 0.0583, 0.4489], ["B", "4e", 0.2651, 0.7481, 0.3291], ["B", "4e", 0.2985, 0.6251, 0.5872], ["B", "4e", 0.3695, 0.0291, 0.7554], ["O", "4e", 0.0642, 0.6151, 0.5613], ["O", "4e", 0.0726, 0.6996, 0.8366], ["O", "4e", 0.0849, 0.0161, 0.2951], ["O", "4e", 0.2404, 0.0978, 0.8286], ["O", "4e", 0.2669, 0.1737, 0.4466], ["O", "4e", 0.2912, 0.5142, 0.0902], ["O", "4e", 0.3556, 0.6554, 0.4297], ["O", "4e", 0.3863, 0.7179, 0.7193], ["O", "4e", 0.4123, 0.5143, 0.6591]], "relaxed_in": "r²SCAN", "starting_structure": "a calculated one from the Materials Project"}, "values": {"mean_charges_e": {"Y": 2.38, "B": 2.44, "O": -1.62}, "charges_of_unlike_sites_e": {"O1": -1.6, "O2": -1.62, "O3": -1.63, "O4": -1.63, "O5": -1.56, "O6": -1.65, "O7": -1.63, "O8": -1.62, "O9": -1.62}, "mean_basin_volumes_Å3": {"Y": 12.7, "B": 1.3, "O": 13.2}}, "ground_state": {"method": "r²SCAN", "program": "our DFT code", "energy_above_hull_meV_per_atom": 0, "magnetic_order": "none"}, "run_times": {"this_property": ["Our DFT code, r²SCAN single point with Bader charges (60 atoms, 90 k-points): 53 s on 16 vCPUs (AMD EPYC)."]}}